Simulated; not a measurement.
{"formula": "Fe2PdBr8", "space_group": "C2/m", "property": "magnetic ground state among collinear orders", "method": {"name": "r²SCAN+U+rVV10 (U = 2.5 eV on Fe)", "program": "dft", "known_error": "On oxides and halides with a U in our tests, it told rightly whether a magnet has a net moment or is an antiferromagnet in 158 of 184, missed measured ordered moments by 0.3 μB on average, and gave an order to 10 of 11 that really have none. Its competing phases and elements may have used any of our builds. Put on one zero, their energies agreed within 0.13 meV per atom in nine of ten, but about one magnetic run in fifty ended in another state."}, "notes": ["The moments are spins alone, and a site's is that within a sphere whose radius is about 0.4 of its atom's shortest bond.", "A label such as Br1 counts that element's sites, in the structure's order.", "In our tests on five chlorides and bromides, the gap in r²SCAN with a U was up to 1.5 eV too narrow."], "caution": "Some of these results are doubtful; see the notes after them.", "structure": {"cell": {"a": 12.545, "b": 7.699, "c": 7.008, "beta": 94.34}, "sites": [["Fe", "4i", 0.2051, 0, 0.3345], ["Pd", "2a", 0, 0, 0], ["Br", "4i", 0.1573, 0, 0.6469], ["Br", "4i", 0.3863, 0, 0.3158], ["Br", "8j", 0.1164, 0.2298, 0.1468]], "relaxed_in": "r²SCAN+U+rVV10 (U = 2.5 eV on Fe)", "starting_structure": "a calculated one from the Alexandria database"}, "values": {"magnetic_order": "antiferromagnetic", "kind_of_order_is_decided_in_this_method": true, "net_moment_μB_per_formula_unit": 0.0, "site_moments_μB": {"Fe": [3.83, -3.83], "Br1": [0.15, -0.15], "Br2": [0.17, -0.17], "Br3": [0.1, -0.1]}, "list_of_orders": [{"order": "the ground state's order (spins opposed in none of the Fe–Fe pairs at 4.59 Å, all at 5.80 Å and all at 6.25 Å)", "energy_meV_per_magnetic_atom": -12.5}, {"order": "spins opposed in half of the Fe–Fe pairs at 4.59 Å, none at 5.80 Å and half at 6.25 Å", "energy_meV_per_magnetic_atom": -10.6}, {"order": "spins opposed in all of the Fe–Fe pairs at 4.59 Å, none at 5.80 Å and all at 6.25 Å", "energy_meV_per_magnetic_atom": -10.5}, {"order": "spins opposed in all of the Fe–Fe pairs at 4.59 Å, all at 5.80 Å and all at 6.25 Å", "energy_meV_per_magnetic_atom": -9.9}, {"order": "parallel spins", "energy_meV_per_magnetic_atom": 0}]}, "ground_state": {"method": "r²SCAN+U+rVV10", "program": "dft", "energy_above_hull_meV_per_atom": 67}, "notes_on_the_results": {"notes": ["By their coarse meshes of k-points, the list's energies can be several meV off.", "The crystal's relaxation moved far from the starting structure.", "Spins are parallel out to 4.59 Å, and opposed in all of the Fe–Fe pairs at 5.80 Å and in all at 6.23 Å.", "This is the lowest state found from 18 collinear starts. The list's distances and energies, per Fe, are from rougher runs with fewer k-points, on the structure relaxed from parallel spins. With the two compared states relaxed and with the full k-points, this state lies 12.9 meV per Fe below parallel spins. The list leaves out further states, from −8.4 up."]}}